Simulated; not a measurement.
{"property": "binding of a point defect to a dislocation", "host": "GaAs", "host_structure": "zinc-blende", "dislocation": "Lomer edge dislocation", "burgers_vector": "1/2⟨110⟩, 4.01 Å long", "line": "⟨110⟩", "glide_plane": "{001}", "core": "Ga core", "form": "5/7 ring (rings as seen along the line)", "defect": "Mg in place of Ga", "series": ["Substitutes for Ga, and its vacancy, at the Lomer edge dislocation (Ga core) in GaAs, by defect", "Mg in place of Ga at the dislocations of GaAs, by dislocation"], "definition": "The defect's energy in the perfect crystal less that at its best place found at the core, each over the same cell without it, so that a positive value means attraction. The defect is defined by the atoms added and removed, and may take any shape. The main value has the Fermi level 47% of the way up each method's own gap, which is about as near to the middle as the clean cores stay neutral in HSE06, and on each side the charge that HSE06 makes stable there, among those found. The cores' own bands keep their filling.", "cell": "A periodic cell of 560 atoms, 16.0 Å long along the line, has two straight dislocations of opposite sign. Each lies 20 Å from the nearest other, and the cell was strained to cancel its mean stress, except along the line. The two cores are chemically unlike, and can carry opposite charges, which shifts each one's electrostatic potential. One dislocation takes the defect.", "method": "Plane-wave PAW DFT in our DFT code, at 0 K, with no vibrations or spin–orbit coupling. Every run has a cutoff of 330 eV (the middle of its fade, and below the program's default for many elements), with our DFT code's larger frozen core for As, and Gaussian smearing of 0.01 eV. r²SCAN relaxed the structures, at its own lattice. The values in HSE06 and a dielectric-dependent r²SCAN hybrid (8.6% exact exchange, which is 1/ε∞ in r²SCAN) are single points on those. Each supercell's energy follows our DFT code's search for lower electronic states, magnetic ones included. The reference is a perfect supercell of 576 atoms with the same length along the line. Forces are under 0.02 eV/Å, at the k-point (¼, ¼, ¼). Charged cells have Kumagai and Oba's correction, with r²SCAN's static permittivity (a mean of 13.7), and the two cells are aligned by the potential at the atoms farthest from the cores. A charge counts only where our own test finds its carriers bound to the defect, and not spread through the cell or along a core. A carrier that only a hybrid's own relaxation would trap is missed.", "search": "At the core the learned potential PET-MAD made 54 relaxations, from unlike sites and from random leaps. At each charge of the main search another learned potential relaxed 32 starts. DFT relaxed 13 structures: the lowest of those and some sites picked for their strain or bonding, and at other charges its own lowest and some with a bond opened. The perfect crystal was searched likewise, with 3 in DFT.", "known_errors": "This kind of calculation missed its small check against measurements. In Si, r²SCAN binds neutral O 44% and neutral B 90% more strongly than measured, and neutral Au 53% more weakly, though measurements average over sites. A weaker check of sites, mostly against images of nitride alloys, passed with 9 of 10: in eight cases in GaN, AlN and diamond (four from one experiment) r²SCAN puts the solute on the observed side of the core, as its size alone would, and in GaN it picks the dislocation that gathers more Al, but not the one that gathers more Mg. Binding energies in other hosts, and the charge levels, are unchecked. In 15 repeats, a cell with 1.8 times the atoms changed r²SCAN's binding by 0.025 eV (3%) on average, and by up to 0.08 eV (20%) for a charged dopant in GaAs. In 5, a longer line changed it by 0.016 eV (1%) on average. In 29 random cases, two searches from different seeds, one twice as wide and neither with exchanges of atoms, gave main values within 0.05 eV in 25. For a vacancy and an interstitial in SiC they differed by 0.6 and 0.7 eV (19 and 66%). In 6 cases the energy at some charge differed by over 0.1 eV, so the other charges and the levels are less sure. On 67 bindings in 14 semiconductors, r²SCAN in VASP differed by 0.024 eV (2%) on average, and at most by 0.18 eV (43%), for Cu in InP. That leaves out five in which VASP ended in another spin state, and those in which it gave no value. In 58 tests of r²SCAN, PBEsol and RPBE on small cells, these settings gave forces within 0.5% of those at 600 eV with the default cores.", "doubts": ["A charged defect's binding here includes the electrostatic potential of a charged line, which depends on the distance to the other core, and in a real crystal on its screening.", "Some of these results are doubtful; see the notes after them."], "charge": {"at_the_core": -1, "in_the_perfect_crystal": -1}, "binding_energy_eV": {"r²SCAN": 0.41, "HSE06": 0.42, "dielectric-dependent r²SCAN hybrid": 0.42}, "agreement": "All find attraction. They span 0.01 eV, or 2% of their mean size.", "by_charge": {"+1": {"r²SCAN at the core": "4 As at 2.49–2.53 Å, 0.0 μB, but not stable while the clean core is neutral, so the core itself may hold these carriers", "r²SCAN in the perfect crystal": "leaves holes in a band"}, "0": {"r²SCAN at the core": "4 As at 2.46–2.53 Å, 1.0 μB, but not stable while the clean core is neutral, so the core itself may hold these carriers", "r²SCAN in the perfect crystal": "leaves holes in a band"}, "−1": {"r²SCAN at the core": "4 As at 2.63–2.67 Å, 0.0 μB", "r²SCAN in the perfect crystal": "4 As at 2.54 Å, 0.0 μB", "binding_eV": {"r²SCAN": 0.41, "HSE06": 0.42}}}, "charge_levels": {"about": "Transitions between the charges that count, in eV above the perfect crystal's valence edge, so with no shallow, hydrogen-like ones. HSE06 has only the charges that r²SCAN makes stable in or near its gap, at the core or in the crystal. The core's are given only within the window in which the clean core stays neutral, as judged by the clean array's bands and by opening a bond to trap two carriers.", "r²SCAN": {"crystal's_gap": 0.96, "in_the_perfect_crystal": "none found", "window": [0.24, 0.37], "at_the_core": "none found", "binding_eV_with_the_Fermi_level_at_the_window's_ends": [0.41, 0.41]}, "HSE06": {"crystal's_gap": 1.36, "in_the_perfect_crystal": "none found", "window": [0.28, 0.69], "at_the_core": "none found", "binding_eV_with_the_Fermi_level_at_the_window's_ends": [0.42, 0.42]}}, "by_place": {"about": "r²SCAN's binding at each unlike place that it relaxed, with the charge −1 there and in the perfect crystal. ", "columns": ["x from the core's middle (Å)", "y", "the clean site's volume (% over the crystal's)", "nearest atoms", "binding (eV)"], "rows": [[0.0, 4.2, 11.0, "4 As at 2.63–2.67 Å", 0.41], [-2.2, 1.5, 10.4, "4 As at 2.58–2.73 Å", 0.35], [4.9, -1.3, 1.5, "4 As at 2.54–2.63 Å", 0.16], [-10.0, 7.4, 0.0, "4 As at 2.52–2.55 Å", 0.04, "between the dislocations"], [0.0, -4.4, -10.6, "4 As at 2.48–2.49 Å", -1.1], [1.3, -1.6, 1.9, "3 As + 1 Ga at 2.49–2.54 Å", -1.21]]}, "structures_in_r²SCAN": {"about": "Of the main states. Atoms are given in Å from the guest, with z along the line, and at the core y normal to {001}. The crystal's nearest neighbours are 2.45 Å apart. A Löwdin charge depends on its basis, and suits only a comparison of the two places.", "clean_core": {"period_ang": 4.01, "in_8.02_ang_of_line": {"rings_of_3_4_5_or_7_atoms": {"5": 4, "7": 4}, "atoms_without_their_four_usual_neighbours": {"Ga bonded to 3 As and 1 Ga": 4}}, "shortest_and_longest_bonds_ang": {"Ga–As": [2.37, 2.71], "Ga–Ga": [2.43, 2.44]}, "least_and_greatest_bond_angle_deg": [98, 133]}, "at_the_core": {"ang_from_the_core's_middle": 4.2, "side": "away from the extra half-plane (stretched)", "clean_site's_Voronoi_volume_percent_over_the_crystal's": 11.0, "clean_site's_neighbours": {"As": 4}, "electron's_potential_energy_at_the_clean_site_over_the_far_atoms'_eV": 0.03, "nearest_atoms": "4 As at 2.63–2.67 Å", "ang_off_its_site": 0.0, "host_atoms_that_moved_over_0.3_bonds": 0, "Lowdin_charge_e": 1.4, "moment_added_to_the_cell_muB": 0.0, "charge_correction_eV": 0.05, "atoms": ["Mg 0.00 0.00 0.00", "As 0.00 -1.62 -2.06", "As 0.00 -1.62 2.07", "As -2.10 1.64 0.00", "As 2.10 1.64 0.00", "Ga 0.00 -0.05 -4.00", "Ga 0.00 -0.05 4.00", "Ga -2.38 -2.74 -2.03", "Ga 2.38 -2.74 -2.03", "Ga 2.38 -2.74 2.03", "Ga -2.38 -2.74 2.03", "Ga -2.05 3.10 -1.99", "Ga 2.05 3.10 -1.99", "Ga 2.05 3.10 1.99", "Ga -2.05 3.10 1.99", "Ga -4.22 0.31 0.00", "Ga 4.22 0.31 0.00"]}, "in_the_perfect_crystal": {"nearest_atoms": "4 As at 2.54 Å", "ang_off_its_site": 0.0, "host_atoms_that_moved_over_0.3_bonds": 0, "Lowdin_charge_e": 1.43, "moment_added_to_the_cell_muB": 0.0, "charge_correction_eV": 0.05, "atoms": ["Mg 0.00 0.00 0.00", "As 1.20 -0.85 2.07", "As 1.20 -0.85 -2.07", "As -2.39 -0.85 0.00", "As 0.00 2.54 0.00", "Ga 0.03 -0.02 -4.01", "Ga 0.03 -0.02 4.01", "Ga -3.49 -0.02 -1.99", "Ga -1.14 3.30 -1.99", "Ga -3.49 -0.02 1.99", "Ga -1.14 3.30 1.99", "Ga -2.35 -3.27 0.00", "Ga 2.30 3.30 0.00", "Ga 3.47 -0.02 -2.03", "Ga 3.47 -0.02 2.03", "Ga 1.18 -3.27 -2.03", "Ga 1.18 -3.27 2.03"]}}, "notes_on_the_results": {"doubts": ["In r²SCAN the clean cell would itself take up charge at that Fermi level, so the neutral line isn't the true reference there.", "So whatever happens over about 5 Å from a core may owe more to the cell than to a lone dislocation."]}, "run_times": ["r²SCAN relaxation of the host alone in the dipole's cell, with a search for lower electronic states, in our DFT code (560 atoms): 49 s on one H200.", "a search of a defect's sites and shapes, with the learned potential PET-MAD, 2 runs (560 to 576 atoms): 274 to 307 s each on 16 vCPUs (AMD EPYC).", "r²SCAN relaxation of the defect in the dipole's cell, with a search for lower electronic states, in our DFT code, 13 runs (560 atoms): 40 to 207 s each on one H200.", "relaxations with a learned potential, and not DFT, 6 runs (560 to 576 atoms): 4 to 7 s each on one shared H100.", "HSE06 single point of the defect in the dipole's cell, with a search for lower electronic states, in our DFT code (560 atoms): 105 s on one H200.", "HSE06 single point of the host alone in the dipole's cell, with a search for lower electronic states, in our DFT code (560 atoms): 83 s on one H200.", "r²SCAN relaxation of carriers that the clean core traps, in the dipole's cell, with a search for lower electronic states, in our DFT code, 2 runs (560 atoms): 45 to 52 s each on one H200.", "HSE06 single point of carriers that the clean core traps, in the dipole's cell, with a search for lower electronic states, in our DFT code (560 atoms): 82 s on one H200.", "dielectric-dependent r²SCAN hybrid single point of the defect in the dipole's cell, with a search for lower electronic states, in our DFT code (560 atoms): 113 s on one H200.", "dielectric-dependent r²SCAN hybrid single point of the host alone in the dipole's cell, with a search for lower electronic states, in our DFT code (560 atoms): 116 s on one H200.", "r²SCAN relaxation of the host alone in the perfect supercell, with a search for lower electronic states, in our DFT code (576 atoms): 41 s on one H100.", "r²SCAN relaxation of the defect in the perfect supercell, with a search for lower electronic states, in our DFT code, 2 runs (576 atoms): 45 to 92 s each on one H200.", "r²SCAN relaxation of the defect in the perfect supercell, with a search for lower electronic states, in our DFT code (576 atoms): 62 s on one H100.", "HSE06 single point of the defect in the perfect supercell, with a search for lower electronic states, in our DFT code (576 atoms): 100 s on one H200.", "HSE06 single point of the host alone in the perfect supercell, with a search for lower electronic states, in our DFT code (576 atoms): 87 s on one H200.", "dielectric-dependent r²SCAN hybrid single point of the defect in the perfect supercell, with a search for lower electronic states, in our DFT code (576 atoms): 122 s on one H200.", "dielectric-dependent r²SCAN hybrid single point of the host alone in the perfect supercell, with a search for lower electronic states, in our DFT code (576 atoms): 114 s on one H200."]}